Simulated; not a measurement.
{"formula": "Ta3Cr3N", "space_group": "Fd-3m", "property": "electric field gradients and quadrupole couplings", "method": {"name": "r²SCAN", "program": "dft", "known_error": "In our tests on 74 crystals, none a known magnet or with a U, 83 quadrupole couplings lay typically 10% from the measured ones, but small ones can be far off, and in four salts with nearly degenerate d orbitals Fe's Mössbauer splittings were mostly 1.6 to 3 times too large."}, "notes": ["The gradients are for atoms at rest. Vzz is the tensor's principal value of largest size. A coupling is the size of eQVzz/h, for the isotope's tabulated quadrupole moment Q (Stone, IAEA, INDC(NDS)-0833, 2021). A site's number counts its element's sites in the structure's order.", "Spin–orbit coupling is left out, which can move the gradients at and beside Ta. In our tests it moved some heavy elements' by next to nothing, and Bi's in Bi₂Se₃ by over half.", "The gradients are those of the magnetic state, whose order, uneven filling of the orbitals or slight distortion can give a site a gradient or an asymmetry that the structure's symmetry forbids. Where it makes a site's atoms differ, the largest is given. An NQR line leaves out the hyperfine field of that order, which would split it.", "The remaining notes are on the crystal's structure and ground state.", "r²SCAN can give a metal moments that are too large, or that the real one lacks, and can choose the wrong order.", "r²SCAN puts the magnetic metals Cr, Fe and Co too low in energy beside many of their compounds, so this crystal's energy above the hull may be too high."], "caution": "Some of these results are doubtful; see the notes after them.", "structure": {"origin_choice": 2, "cell": {"a": 11.407}, "sites": [["Ta", "48f", 0.4321, 0.125, 0.125], ["Cr", "16c", 0, 0, 0], ["Cr", "32e", 0.2042, 0.2042, 0.2042], ["N", "16d", 0.5, 0.5, 0.5]], "relaxed_in": "r²SCAN", "starting_structure": "a calculated one from the Materials Project"}, "values": {"sites": {"Ta": {"Vzz_1e21_V_per_m2": -9.83, "asymmetry": 0.73, "isotope": "181Ta", "quadrupole_coupling_size_MHz": 754, "highest_NQR_line_MHz": 152}, "Cr1": {"Vzz_1e21_V_per_m2": -3.18, "asymmetry": 0.0, "isotope": "53Cr", "quadrupole_coupling_size_MHz": 11.5, "highest_NQR_line_MHz": 5.76}, "Cr2": {"Vzz_1e21_V_per_m2": -1.91, "asymmetry": 0.0, "isotope": "53Cr", "quadrupole_coupling_size_MHz": 6.92, "highest_NQR_line_MHz": 3.46}, "N": {"Vzz_1e21_V_per_m2": -0.51, "asymmetry": 0.0, "Vzz_axis": "along ⟨111⟩", "isotope": "14N", "quadrupole_coupling_size_MHz": 0.252, "highest_NQR_line_MHz": 0.189}}}, "ground_state": {"method": "r²SCAN", "program": "dft", "energy_above_hull_meV_per_atom": 40, "magnetic_order": "ferrimagnetic"}, "notes_on_the_results": {"notes": ["Among the atoms of N, Vzz lies along 4 different directions.", "By Löwdin's projections, N's p orbital along the axis of Vzz holds 1.42 electrons, and the two across it 1.39 each on average. These counts move charge from anions to cations, so they compare only between sites with like neighbours, and to about 0.03 electron. In our tests an imbalance of under 0.2 electron followed the gradient poorly.", "At Ta, Cr1 and Cr2, a coarser mesh of k-points may change the gradient by up to a quarter, or by 0.04 × 10²¹ V/m² where it is small."]}, "run_times": {"this_property": ["r²SCAN single point with electric field gradients, 2 runs (28 atoms, spin-polarised): 26 s (5×5×5 k-mesh) and 39 s (7×7×7 k-mesh) on 16 vCPUs (AMD EPYC).", "r²SCAN single point (28 atoms, 6×6×6 k-mesh, spin-polarised): 46 s on 16 vCPUs (AMD EPYC).", "Together these used 30 vCPU-minutes."]}}